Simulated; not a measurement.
{"formula": "NaMn3Br8", "space_group": "C2/m", "property": "relaxed structure and formation energy", "method": {"name": "r²SCAN+U+rVV10 (U = 1.7 eV on Mn)", "program": "dft", "known_error": "On oxides and halides with a U in our tests, it missed measured formation enthalpies by 0.03 eV per atom and volumes by 2% on average. Its competing phases and elements may have used any of our builds. Put on one zero, their energies agreed within 0.13 meV per atom in nine of ten, but about one magnetic run in fifty ended in another state."}, "notes": ["The hull is built from a list of measured and predicted phases of these elements, in the same method. Most of those were relaxed by a learned potential and then loosely by DFT, which in a few left the potential's cell as it was.", "The energies of the metals with a U, and of O₂, F₂ and Cl₂, each have a shift that is fitted to measured formation enthalpies.", "The states at the Fermi level are averaged over about 0.1 eV.", "A label such as Mn1 counts that element's sites, in the structure's order.", "The formation energy is relative to bcc Na, Mn's fitted energy and solid Br₂.", "Our list of phases has no other structure of this formula, so none was compared.", "r²SCAN+U+rVV10 can choose the wrong magnetic order, or give one to a crystal that really has none."], "caution": "Some of these results are doubtful; see the notes after them.", "structure": {"cell": {"a": 13.6, "b": 7.735, "c": 7.449, "beta": 124.29}, "sites": [["Na", "2a", 0, 0, 0], ["Mn", "2b", 0, 0.5, 0], ["Mn", "4e", 0.25, 0.25, 0], ["Br", "4i", 0.2519, 0, 0.2417], ["Br", "4i", 0.249, 0, 0.7463], ["Br", "8j", 0.0072, 0.2724, 0.758]], "relaxed_in": "r²SCAN+U+rVV10 (U = 1.7 eV on Mn)", "before_relaxation": {"source": "a calculated one from the Alexandria database", "space_group": "C2/m", "cell": {"a": 13.805, "b": 7.8, "c": 7.952, "beta": 121.35}, "sites": [["Na", "2a", 0, 0, 0], ["Mn", "2b", 0, 0.5, 0], ["Mn", "4e", 0.25, 0.25, 0], ["Br", "4i", 0.2455, 0, 0.2173], ["Br", "4i", 0.2567, 0, 0.7706], ["Br", "8j", 0.0166, 0.2773, 0.784]]}}, "values": {"formation_energy_eV_per_atom": -1.203, "energy_above_hull_meV_per_atom": 41, "band_gap_eV": 0.0, "states_at_fermi_level_per_eV_per_atom": 0.48, "unenhanced_sommerfeld_coefficient_mJ_per_K2_per_mol_of_atoms": 1.14, "density_g_per_cm3": 4.24, "volume_Å3_per_atom": 26.98, "magnetic_order": "ferromagnetic", "kind_of_order_is_decided_in_this_method": true, "net_moment_μB_per_formula_unit": 14.0, "dimensions_of_bonding": 2, "is_polar": false, "nearest_neighbours_Å": {"Mn–Br": 2.56, "Na–Br": 2.81}, "neighbours": {"Na": "6 Br (4 at 2.81 and 2 at 2.83 Å) [NaBr₆ octahedron, angles 83 to 97°]", "Mn1": "6 Br (4 at 2.56 and 2 at 2.82 Å) [MnBr₆ octahedron, uneven bonds, angles 87 to 93°]", "Mn2": "6 Br (2 at 2.63, 2 at 2.70 and 2 at 2.73 Å) [MnBr₆ octahedron, angles 87 to 93°]", "Br1": "2 Mn at 2.63 Å and 1 Na at 2.83 Å", "Br2": "3 Mn (2 at 2.70 and 1 at 2.82 Å)", "Br3": "2 Mn at 2.56 and 2.73 Å and 1 Na at 2.81 Å"}, "shortest_distances_of_other_pairs_Å": {"Na–Mn": 3.87, "Mn–Mn": 3.87}, "lowest_mixture_of_other_formulas": [{"formula": "MnBr2", "space_group": "P-3m1", "share_of_atoms": 0.75, "formation_energy_eV_per_atom": -1.259, "structure_is_from": "the Materials Project"}, {"formula": "NaBr", "space_group": "Fm-3m", "share_of_atoms": 0.167, "formation_energy_eV_per_atom": -1.8, "structure_is_from": "the Materials Project"}, {"formula": "Br2", "share_of_atoms": 0.083}], "energy_above_that_mixture_meV_per_atom": 41}, "notes_on_the_results": {"notes": ["DFT reaches this structure both by itself and after a learned potential has taken the relaxation's first steps. No distortion of lower symmetry was looked for, except any that an order of spins or orbitals brings, so the crystal may be unstable against one.", "Through its 6 Br, Na shares edges with 6 Mn. Through its 6 Br, each Mn shares edges with 2 Na and 4 Mn.", "The strongest bonds, judged by their lengths, form layers, and the shortest contact between those is Br–Br at 3.74 Å.", "Occupations of the d shells' natural orbitals, out of 1 for each spin, with U = 1.7 eV on Mn: Mn1, majority 1.00 × 3, 0.99, 0.85 and minority 0.17, 0.11, 0.04, 0.03 × 2; Mn2, majority 1.00 × 3, 0.99, 0.96 and minority 0.12, 0.10, 0.03, 0.02 × 2.", "The electrons with a U may settle in several states, and this is the lowest that a search found in this cell.", "Its Fermi level lies about 0.4 eV below a gap of about 2.8 eV, with 1 hole between them for every 12 atoms.", "The crystal comes out as a metal with its U, which suits insulators: a U favours moments, and an order of charges or orbitals that would open a gap can be missed."]}, "run_times": {"relaxation_and_ground_state": ["The learned potential PET-OMat, first guess at the structure, which DFT may not use (12 atoms): 9 s on 4 vCPUs (Intel Xeon).", "r²SCAN+U+rVV10 single point, 19 runs (spin-polarised): from 8 s (12 atoms, 3×3×3 k-mesh) to 3.5 min (48 atoms, 15 k-points, light settings) on 4 vCPUs, summing to 12 min.", "r²SCAN+U+rVV10 single point, 6 runs (spin-polarised, light settings): from 5 s (12 atoms, 48 k-points) to 10 s (24 atoms, 36 k-points) on 16 vCPUs (AMD EPYC), summing to 41 s.", "r²SCAN+U+rVV10 search for the lowest filling of the orbitals, 3 runs (12 atoms, spin-polarised, light settings): from 28 s (2×2×2 k-mesh) to 62 s (8 k-points) on 4 vCPUs, summing to 2.2 min.", "r²SCAN+U+rVV10 relaxation, 6 runs (spin-polarised): from 14 s (12 atoms, 48 k-points, 6 steps) to 2.4 min (24 atoms, 192 k-points, 6 steps) on 16 vCPUs (AMD EPYC), summing to 5.1 min.", "r²SCAN+U+rVV10 relaxation, 4 runs (spin-polarised): from 4 s (12 atoms, 300 k-points, 2 steps) to 9 s (48 atoms, 96 k-points, 5 steps) on one H100 GPU, summing to 22 s.", "r²SCAN+U+rVV10 relaxation (12 atoms, 48 k-points, spin-polarised, 2 steps): 87 s on 4 vCPUs (Intel Xeon).", "r²SCAN+U+rVV10 single point with band energies (12 atoms, 384 k-points, bands at 220 k-points, spin-polarised): 34 s on 16 vCPUs (AMD EPYC).", "r²SCAN+U+rVV10 single point with band energies (12 atoms, 384 k-points, bands at 5 k-points, spin-polarised): 55 s on 4 vCPUs (AMD EPYC 9R45).", "Together these used 2.8 vCPU-hours and 22 s of an H100."]}}